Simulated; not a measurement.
{"formula": "PdTe", "space_group": "Imm2", "property": "electric field gradients and quadrupole couplings", "method": {"name": "r²SCAN", "program": "our DFT code", "known_error": "In our tests on 74 crystals, 83 quadrupole couplings of various elements lay typically 10% from the measured ones, and within 25% four times in five, though small ones can be far off."}, "notes": ["The gradients are for atoms at rest. Vzz is the tensor's principal value of largest size. A coupling is the size of eQVzz/h, for the isotope's tabulated quadrupole moment Q (Stone, IAEA, INDC(NDS)-0833, 2021). A site's number counts its element's sites in the structure's order.", "Spin–orbit coupling is left out, which can move the gradients at and beside Te. In our tests it moved some heavy elements' by next to nothing, and Bi's in Bi₂Se₃ by over half."], "caution": "Some of these results are doubtful; see the notes after them.", "values": {"sites": {"Pd1": {"Vzz_1e21_V_per_m2": -1.14, "asymmetry": 0.03, "Vzz_axis": "along b", "isotope": "105Pd", "quadrupole_coupling_size_MHz": 18.3, "highest_NQR_line_MHz": 5.48}, "Pd2": {"Vzz_1e21_V_per_m2": -2.78, "asymmetry": 0.0, "Vzz_axis": "at 58° to its shortest bond (to Te)", "isotope": "105Pd", "quadrupole_coupling_size_MHz": 44.4, "highest_NQR_line_MHz": 13.3}, "Te1": {"Vzz_1e21_V_per_m2": -19.2, "asymmetry": 0.58}, "Te2": {"Vzz_1e21_V_per_m2": -12.2, "asymmetry": 0.96}}}, "structure": {"cell": {"a": 3.932, "b": 12.016, "c": 5.947}, "sites": [["Pd", "2a", 0, 0, 0], ["Pd", "4d", 0, 0.1694, 0.318], ["Te", "2b", 0, 0.5, 0.8137], ["Te", "4d", 0, 0.1832, 0.7687]], "relaxed_in": "r²SCAN", "starting_structure": "a calculated one from the Alexandria database"}, "ground_state": {"method": "r²SCAN", "program": "our DFT code", "energy_above_hull_meV_per_atom": 84, "magnetic_order": "none"}, "notes_on_the_results": {"notes": ["By Löwdin's projections, Pd1's d orbitals hold 9.32 electrons, and dxy + dx²−y² − (dxz + dyz)/2 − dz² is +0.09, with z along the axis of Vzz; Pd2's d orbitals hold 9.26 electrons, and dxy + dx²−y² − (dxz + dyz)/2 − dz² is 0.00, with z along the axis of Vzz. These counts move charge from anions to cations, so they compare only between sites with like neighbours, and to about 0.03 electron. A positive imbalance makes Vzz more positive, but uneven p orbitals, which aren't counted, often outweigh it.", "The gradient at Pd1 and Pd2 is what is left of large parts that cancel. In our repeats of gradients over 0.3 × 10²¹ V/m² that passed our other checks, our DFT code's and VASP's sizes differed by over a quarter at 3 of 36 sites of Pd and 12 of 55 of Pt.", "At Te1 and Te2, a coarser mesh of k-points may change the gradient by up to a quarter, or by 0.04 × 10²¹ V/m² where it is small.", "Where the asymmetry is near 1, Vzz's sign and axis say little.", "The remaining notes are on the crystal's structure and ground state.", "Another structure of this formula, a measured one (COD 1538227) in space group P6_3/mmc, lies 61 meV per atom below the crystal."]}, "run_times": {"this_property": ["Our DFT code, r²SCAN single point with electric field gradients, 2 runs (6 atoms): 12 s (1,536 k-points) and 20 s (3,000 k-points) on 16 vCPUs (AMD EPYC).", "Our DFT code, r²SCAN single point (6 atoms, 648 k-points): 36 s on 4 vCPUs (AMD EPYC).", "Together these used 11 vCPU-minutes."]}}